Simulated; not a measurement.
{"formula": "MnIr5Al4", "space_group": "P4/mmm", "property": "relaxed structure and formation energy", "method": {"name": "r²SCAN", "program": "our DFT code", "known_error": "On magnetic metals in our tests, it missed measured formation enthalpies by 0.08 eV per atom and volumes by 2% on average. Its competing phases and elements may have used any of our builds. Put on one zero, their energies agreed within 0.13 meV per atom in nine of ten, but about one magnetic run in fifty ended in another state."}, "notes": ["A learned potential took the relaxation's first steps, and DFT finished it. No distortion of lower symmetry was looked for, except any that an order of spins or orbitals brings, so the crystal may be unstable against one.", "The values with spin–orbit coupling rest on a further run, with no atom moved and the spins started along c. All the others leave it out. In our tests on six compounds, our DFT code and VASP differed by 0.01 eV per atom on average in the coupling's effect on the formation energy.", "The hull is built from a list of measured and predicted phases of these elements, in the same method. Most of those were relaxed by a learned potential and then loosely by DFT, which in a few left the potential's cell as it was.", "In our tests the cohesive energies of 22 transition metals missed by 0.4 eV per atom on average, and a compound carries its elements' errors in proportion.", "The states at the Fermi level are averaged over about 0.1 eV.", "A label such as Ir1 counts that element's sites, in the structure's order.", "The formation energy is relative to antiferromagnetic δ-Mn (lower in r²SCAN than its usual form), fcc Ir and fcc Al.", "Our list of phases has no other structure of this formula, so none was compared.", "r²SCAN can give a metal moments that are too large, or that the real one lacks, and can choose the wrong order."], "structure": {"cell": {"a": 3.001, "c": 15.058}, "sites": [["Mn", "1a", 0, 0, 0], ["Ir", "1d", 0.5, 0.5, 0.5], ["Ir", "2h", 0.5, 0.5, 0.106], ["Ir", "2h", 0.5, 0.5, 0.3028], ["Al", "2g", 0, 0, 0.1995], ["Al", "2g", 0, 0, 0.4]], "relaxed_in": "r²SCAN", "before_relaxation": {"source": "a calculated one from the Alexandria database", "space_group": "P4/mmm", "cell": {"a": 3.021, "c": 15.201}, "sites": [["Mn", "1a", 0, 0, 0], ["Ir", "1d", 0.5, 0.5, 0.5], ["Ir", "2h", 0.5, 0.5, 0.1049], ["Ir", "2h", 0.5, 0.5, 0.3024], ["Al", "2g", 0, 0, 0.1989], ["Al", "2g", 0, 0, 0.4]]}}, "values": {"formation_energy_eV_per_atom": -0.933, "energy_above_hull_meV_per_atom": 9, "cohesive_energy_eV_per_atom": 6.25, "band_gap_eV": 0.0, "states_at_fermi_level_per_eV_per_atom": 0.15, "unenhanced_sommerfeld_coefficient_mJ_per_K2_per_mol_of_atoms": 0.34, "density_g_per_cm3": 13.76, "volume_Å3_per_atom": 13.56, "magnetic_order": "antiferromagnetic", "kind_of_order_is_decided_in_this_method": true, "net_moment_μB_per_formula_unit": 0.0, "formation_energy_with_spin_orbit_eV_per_atom": -0.907, "band_gap_with_spin_orbit_eV": 0.0, "states_at_fermi_level_with_spin_orbit_per_eV_per_atom": 0.15, "dimensions_of_bonding": 3, "is_polar": false, "nearest_neighbours_Å": {"Ir–Al": 2.55, "Mn–Ir": 2.66}, "neighbours": {"Mn": "8 Ir at 2.66 Å, 4 Mn at 3.00 Å and 2 Al at 3.00 Å", "Ir1": "8 Al at 2.60 Å and 6 Ir (2 at 2.97 and 4 at 3.00 Å)", "Ir2": "4 Al at 2.55 Å, 4 Mn at 2.66 Å and 5 Ir (1 at 2.96 and 4 at 3.00 Å)", "Ir3": "8 Al (4 at 2.58 and 4 at 2.63 Å) and 6 Ir (1 at 2.96, 1 at 2.97 and 4 at 3.00 Å)", "Al1": "8 Ir (4 at 2.55 and 4 at 2.63 Å), 5 Al (4 at 3.00 and 1 at 3.02 Å) and 1 Mn at 3.00 Å", "Al2": "8 Ir (4 at 2.58 and 4 at 2.60 Å) and 6 Al (4 at 3.00, 1 at 3.01 and 1 at 3.02 Å)"}, "lowest_mixture_of_other_formulas": [{"formula": "MnIr6Al5", "space_group": "Cmmm", "share_of_atoms": 0.8, "formation_energy_eV_per_atom": -0.962, "structure_is_from": "Alexandria"}, {"formula": "MnIr3Al2", "space_group": "P-3m1", "share_of_atoms": 0.2, "formation_energy_eV_per_atom": -0.866, "structure_is_by_analogy": true}], "energy_above_that_mixture_meV_per_atom": 9}, "notes_on_the_results": {"notes": ["Its electrons could fill whole bands, but these overlap the next by at least 1.82 eV."]}, "run_times": {"relaxation_and_ground_state": ["The learned potential PET-OMat, first guess at the structure, which DFT may not use (10 atoms): 8 s on 4 vCPUs (Intel Xeon).", "Our DFT code, r²SCAN single point, 3 runs (10 atoms, spin-polarised): from 10 s (64 k-points) to 33 s (648 k-points) on 4 vCPUs (AMD EPYC), summing to 57 s.", "Our DFT code, r²SCAN single point, 9 runs (spin-polarised): from 8 s (20 atoms, 144 k-points, light settings) to 31 s (40 atoms, 72 k-points, light settings) on 16 vCPUs (AMD EPYC), summing to 2.2 min.", "Our DFT code, r²SCAN relaxation, 4 runs (spin-polarised): from 11 s (10 atoms, 288 k-points, 5 steps) to 28 s (20 atoms, 324 k-points, 4 steps) on 16 vCPUs (AMD EPYC), summing to 77 s.", "Our DFT code, r²SCAN single point with band energies (20 atoms, 324 k-points, bands at 126 k-points, spin-polarised): 39 s on 16 vCPUs (AMD EPYC).", "Our DFT code, r²SCAN single point with density of states (20 atoms, 98 k-points, 784-point k-mesh for the density of states, spin-polarised): 24 s on 16 vCPUs (AMD EPYC).", "Our DFT code, r²SCAN+SOC single point with density of states (20 atoms, 98 k-points, 784-point k-mesh for the density of states): 65 s on 16 vCPUs (AMD EPYC).", "Together these used 94 vCPU-minutes."]}}